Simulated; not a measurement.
{"formula": "Hf6CrIn2", "space_group": "P-62m", "property": "magnetic ground state among collinear orders", "method": {"name": "r²SCAN", "program": "dft", "known_error": "On metals of V to Ni other than oxides and halides in our tests, it told rightly whether a magnet has a net moment or is an antiferromagnet in 82 of 96, made strong magnets' net moments 14% too large on average, and gave moments to 13 of 22 that have no magnetic order. Its competing phases and elements may have used any of our builds. Put on one zero, their energies agreed within 0.13 meV per atom in nine of ten, but about one magnetic run in fifty ended in another state."}, "notes": ["The moments are spins alone, and a site's is that within a sphere whose radius is about 0.4 of its atom's shortest bond.", "A label such as Hf1 counts that element's sites, in the structure's order.", "The values with spin–orbit coupling rest on a further run, with no atom moved and the spins started along c. All the others leave it out.", "r²SCAN puts the magnetic metals Cr, Fe and Co too low in energy beside many of their compounds, so one that has been made can seem unstable, most of all where that element is among its competing phases.", "Plain r²SCAN's moments in the antiferromagnetic metals that we tested were about right where the measured ones are large, but 1 to 2 μB too high where those are about 2 μB or less. Plain r²SCAN also gives moments, small or large, to many metals that have no magnetic order."], "caution": "Some of these results are doubtful; see the notes after them.", "values": {"magnetic_order": "antiferromagnetic", "kind_of_order_is_decided_in_this_method": true, "net_moment_μB_per_formula_unit": 0.0, "site_moments_μB": {"Hf1": [0.4, -0.4, 0.31, -0.31], "Cr": [2.42, -2.42]}, "with_spin_orbit": {"sizes_of_spin_moments_μB": {"Hf": {"from": 0.0, "to": 0.4}, "Cr": 2.42}}, "without_it_on_the_same_k_points": {"sizes_of_spin_moments_μB": {"Hf": {"from": 0.0, "to": 0.41}, "Cr": 2.43}}, "list_of_orders": [{"order": "the ground state's order (spins opposed in all of the Cr–Cr pairs at 3.41 Å and 2/3 at 8.07 Å)", "energy_meV_per_magnetic_atom": -256}, {"order": "spins opposed in all of the Cr–Cr pairs at 3.41 Å and none at 8.07 Å", "energy_meV_per_magnetic_atom": -166}, {"order": "spins opposed in half of the Cr–Cr pairs at 3.41 Å and 2/3 at 8.07 Å", "energy_meV_per_magnetic_atom": -145}, {"order": "spins opposed in none of the Cr–Cr pairs at 3.41 Å and 2/3 at 8.07 Å", "energy_meV_per_magnetic_atom": -11.6}, {"order": "parallel spins", "energy_meV_per_magnetic_atom": 0}]}, "structure": {"cell": {"a": 8.07, "c": 3.409}, "sites": [["Hf", "3f", 0.3747, 0, 0], ["Hf", "3g", 0.7454, 0, 0.5], ["Cr", "1a", 0, 0, 0], ["In", "2d", "1/3", "2/3", 0.5]], "relaxed_in": "r²SCAN", "starting_structure": "a calculated one from the Alexandria database"}, "ground_state": {"method": "r²SCAN", "program": "dft", "energy_above_hull_meV_per_atom": 49}, "notes_on_the_results": {"notes": ["By their coarse meshes of k-points, the list's energies can be several meV off.", "Spins are opposed in all of the Cr–Cr pairs at 3.41 Å. The spins form alternating (101) layers, 3.1 Å apart.", "This is the lowest state found from 18 collinear starts. The list's distances and energies, per Cr, are from rougher runs with fewer k-points, on one structure close to the final one. With the two compared states relaxed and with the full k-points, this state lies 183 meV per Cr below parallel spins."]}}